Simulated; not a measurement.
{"title": "Later ligand exchange, on amorphous SiO₂ with 4.1 OH per nm²: first GaEt₃ binds at O–H and loses Et as C₂H₆; and in this step the grafted group loses Et as C₂H₆ to another O–H", "sort": "later ligand exchange", "process": "Steps of this sort occur in a precursor's half-cycle of atomic layer deposition. These molecules and this surface are one of many combinations that were calculated for comparison, and need not be a working process.", "equation": "O–H* + O–GaEt₂* → (O)₂GaEt* + C₂H₆", "notation": "A star marks what is bound to the surface. The atoms before a grafted atom count the surface's hydrogens that its ligands have taken, and it may be bonded to more. Et is ethyl.", "surface": "amorphous SiO₂ with 4.1 OH per nm², carrying the product of O–H* + GaEt₃ → O–GaEt₂* + C₂H₆. Its Ga atom is bonded to one O and one OH of the face's own", "molecules": ["GaEt₃, triethylgallium (TEGa)", "C₂H₆, ethane"], "series": [{"series": "on several surfaces: first GaEt₃ binds at X–H and loses Et as C₂H₆; and in this step the grafted group loses Et as C₂H₆ to another X–H", "what_changes": "the surface", "here": "amorphous SiO₂ with 4.1 OH per nm²"}, {"series": "on amorphous SiO₂ with 4.1 OH per nm²: first MEt₃ binds at O–H and loses Et as C₂H₆; and in this step the grafted group loses Et as C₂H₆ to another O–H", "what_changes": "the central atom M", "here": "Ga"}, {"series": "on amorphous SiO₂ with 4.1 OH per nm²: first GaL₃ binds at O–H and loses L as HL; and in this step the grafted group loses L as HL to another O–H", "what_changes": "the ligand L", "here": "Et"}, {"series": "on amorphous SiO₂ with 4.1 OH per nm²: GaEt₃ loses one Et after another, the first as it arrives from the gas", "what_changes": "the number of ligands already lost", "here": 1}], "method": {"slab": "The slab was cut from a glass that the learned potential PET-MAD-S 1.6 quenched from the melt, and that r²SCAN+rVV10 relaxed to zero stress. Its lower part is held, and the cut bonds there are capped with H or OH. That potential chose which silanols to condense, and annealed the top, and r²SCAN+rVV10 then chose among several forms. This is one patch of 1.5 nm² of one glass, whose sites differ from each other and from other patches'. It has strained small rings, and hollows about 5 Å deep. The first exchange was kept to silanols with another Si's within 3.2 Å, so that a second is in reach. For this record DFT relaxed all but the 34 held atoms of the slab's 115 (GaSi₂₉C₄H₂₁O₆₀), in a periodic cell of 12.05 by 12.04 Å at 91° (1.45 nm²) that is 27.5 Å high.", "dft": "Plane-wave PAW DFT in our DFT code, with a cutoff of 540 eV (around which the plane waves fade out), the Γ point alone, Gaussian smearing of 0.01 eV and a dipole correction. Each gas is one molecule in a box, at the same cutoff. Structures were converged on r²SCAN+rVV10's own forces, to 0.03 eV/Å unless a doubt says otherwise, by our optimiser, in which a learned potential only chooses the next point. Each energy is then a single point with a search for lower electronic states, magnetic ones included. The values in HSE06-D3(BJ), rev-vdW-DF2, RPBE and ωB97M-V are such single points on r²SCAN+rVV10's structures, and not those methods' own minima or saddles. RPBE has no dispersion term, so can put a state that dispersion binds, as it does a large adsorbed molecule, far too high.", "search": "Paths were searched with the potential PET-MAD (PET-MAD-S 1.6, learned from r²SCAN without spin), with D3(BJ) added. From 10 choices of reacting atoms it relaxed 223 poses with the bonds half made, tried to climb from 32 of them to saddles, and drove the bonds from 20 other starts, and found 52 paths, repeats included. The choices were of these sorts: at an OH bonded to one Ga and one Si, with that group's own hydrogen; at an OH bonded to one Si, with that group's own hydrogen; at an OH bonded to one Ga and one Si, with the proton of a neighbour, an OH bonded to one Si. A second learned potential made 192 further searches for saddles. The path that is given began as the second potential's proposal. 10 of the lowest paths were then tried in DFT. The record gives one that runs downhill from the gas if there is one, and otherwise the lowest, preferring those without side reactions. Each saddle has a negative curvature in DFT, and was followed down on both sides. A lower path, or another reaction altogether, may exist.", "clusters": "A value “on a cluster” is the slab's in ωB97M-V, plus the named method's less ωB97M-V's on C3H13GaO2Si, which is cut from each structure around the reacting atoms, with H on its 5 cut bonds. A gas is its own cluster. Those runs are our DFT code's, all-electron and scalar-relativistic, with the functionals in x2c-TZVPPall with added diffuse functions, and with no counterpoise correction. CCSD(T) is on restricted Hartree–Fock orbitals, with a frozen core and frozen natural orbitals, in x2c-TZVPPall, and MP2 adds the step to x2c-QZVPPall with diffuse functions, without extrapolating. Whatever the cluster leaves out, such as most of a molecule's binding by dispersion, stays the hybrid's. As a test of the cut, the change from r²SCAN+rVV10 to ωB97M-V in the barrier differs by 0.01 eV between cluster and slab, or 1% of that value.", "zero_point_terms": "They are harmonic, from the vibrations of 15 atoms at and around the reacting bonds, with all the others held. Each is for r²SCAN+rVV10's own states, and needn't suit a method whose value is between others.", "warnings": "The optimiser's points go through the program's interface for dynamics, which can warn of a trajectory's energy whenever the search jumps to an unrelated structure. A real change of electronic state at a given structure shows against its single point, and is then listed as a doubt."}, "known_errors": ["This sort of step missed our check against measurements. Against 4 measured apparent activation energies, of silanes with silica's OH and of water with Al–CH₃, with zero-point terms added, r²SCAN+rVV10 was off by 0.27 eV on average (31% of their mean size), and too low in 2. On the same structures the error was 0.26 eV (30%) in HSE06-D3(BJ), 0.28 eV (33%) in rev-vdW-DF2, 0.48 eV (56%) in RPBE. Of 5 differences over 0.3 eV between those cases, r²SCAN+rVV10 had the right sign in 3, and was off by 0.45 eV (55%) on average. One reference was measured in supercritical CO₂, and one is our slope through two measured rates. No barrier of a metal precursor, or on a nitride, was checked. As a rough test of energies, one molecule's ligand exchanges in r²SCAN+rVV10 released this share of a whole cycle's measured heat, which includes the film's condensation: 72% for Al₂O₃.", "In 97 random steps of this kind, searched with one potential, a second search with twice the tries found a path more than 0.1 eV lower, or one with no barrier, in 16, where barriers averaged 0.9 eV. Three slower ones hadn't ended, and neither search can find a mechanism that wasn't among its routes.", "On our structures, mostly of non-metals, VASP's single points repeated 133 of r²SCAN+rVV10's barriers to 0.008 eV on average (1% of their mean size), and 159 reaction energies to 0.012 eV (1%). A finer k-mesh moved such values by under 0.01 eV on average (under 1%), and by 0.17 eV at most.", "Energies are electronic ones, extrapolated to no smearing, with no zero-point, thermal or entropy terms and no spin–orbit coupling. They hold for this slab and coverage, and the slab's size wasn't varied for this case."], "reacting_bonds": {"site_and_mechanism": "at an OH bonded to one Ga and one Si, with that group's own hydrogen", "bonds_to_form": ["H97–C110"], "bonds_to_break": ["O96–H97", "Ga101–C110"]}, "outcome": "One saddle was found on the path.", "values": [{"quantity": "barrier", "definition": "The energy of the saddle less that of the surface before the step.", "eV": {"r²SCAN+rVV10": 1.03, "CCSD(T) on a cluster": 1.23, "HSE06-D3(BJ)": 1.09, "rev-vdW-DF2": 1.02, "RPBE": 1.15, "ωB97M-V": 1.22}, "agreement": "The slab's 4 methods with dispersion span 0.20 eV, or 19% of r²SCAN+rVV10's value.", "zero_point_term_to_add_eV": {"r²SCAN+rVV10": -0.12}}, {"quantity": "reverse barrier", "definition": "The energy of the saddle less that of the path's end.", "eV": {"r²SCAN+rVV10": 1.61, "CCSD(T) on a cluster": 1.78, "HSE06-D3(BJ)": 1.61, "rev-vdW-DF2": 1.56, "RPBE": 1.76, "ωB97M-V": 1.75}, "agreement": "The slab's 4 methods with dispersion span 0.19 eV, or 12% of r²SCAN+rVV10's value.", "zero_point_term_to_add_eV": {"r²SCAN+rVV10": -0.13}}, {"quantity": "reaction energy", "definition": "The energy of the products apart less that of the surface before the step. It's negative where the step releases energy. The surface after was relaxed from this path's end, and may not be in its lowest form.", "eV": {"r²SCAN+rVV10": -0.29, "CCSD(T) on a cluster": -0.3, "HSE06-D3(BJ)": -0.27, "rev-vdW-DF2": -0.34, "RPBE": -0.73, "ωB97M-V": -0.26}, "agreement": "The slab's 4 methods with dispersion agree on the sign, and span 0.08 eV, or 28% of r²SCAN+rVV10's value. RPBE, without dispersion, has the same sign as r²SCAN+rVV10.", "zero_point_term_to_add_eV": {"r²SCAN+rVV10": -0.03}}, {"quantity": "reaction energy before anything leaves", "definition": "The energy of the path's end less that of the surface before the step.", "eV": {"r²SCAN+rVV10": -0.57, "CCSD(T) on a cluster": -0.55, "HSE06-D3(BJ)": -0.52, "rev-vdW-DF2": -0.54, "RPBE": -0.61, "ωB97M-V": -0.52}, "agreement": "The slab's 4 methods with dispersion agree on the sign, and span 0.05 eV, or 9% of r²SCAN+rVV10's value. RPBE, without dispersion, has the same sign as r²SCAN+rVV10.", "zero_point_term_to_add_eV": {"r²SCAN+rVV10": 0.01}}, {"quantity": "desorption energy of what leaves", "definition": "The energy of the products apart less that of the path's end. It includes the surface's relaxation afterwards, and no barrier to it was searched for.", "eV": {"r²SCAN+rVV10": 0.28, "CCSD(T) on a cluster": 0.25, "HSE06-D3(BJ)": 0.24, "rev-vdW-DF2": 0.2, "RPBE": -0.12, "ωB97M-V": 0.26}, "agreement": "The slab's 4 methods with dispersion agree on the sign, and span 0.08 eV, or 29% of r²SCAN+rVV10's value. RPBE, without dispersion, has the opposite sign to r²SCAN+rVV10.", "zero_point_term_to_add_eV": {"r²SCAN+rVV10": -0.04}}], "rate_constants": {"about": "log₁₀ of rates in s⁻¹ over one saddle at one site, by harmonic transition-state theory. Each takes its method's energies, and r²SCAN+rVV10's quantum vibrations of the atoms that the zero-point terms cover, with those under 50 cm⁻¹ raised to that. The spread is that of the methods with dispersion. It isn't the whole error, since tunnelling, other paths, anharmonic motion and the other atoms' entropy are left out. None is given where a barrier is too low for the theory, or from a molecule that the method binds by under 3kT. They haven't been checked against measurements, and aren't rates of growth or etching.", "tables": [{"of": "From the surface before the step over the saddle.", "rates": [{"celsius": 100, "log10_per_second": {"r²SCAN+rVV10": -0.1, "CCSD(T) on a cluster": -2.7, "HSE06-D3(BJ)": -0.8, "rev-vdW-DF2": 0.1, "RPBE": -1.6, "ωB97M-V": -2.7}, "spread_in_decades": 2.8}, {"celsius": 200, "log10_per_second": {"r²SCAN+rVV10": 2.6, "CCSD(T) on a cluster": 0.5, "HSE06-D3(BJ)": 2.0, "rev-vdW-DF2": 2.7, "RPBE": 1.3, "ωB97M-V": 0.5}, "spread_in_decades": 2.2}, {"celsius": 300, "log10_per_second": {"r²SCAN+rVV10": 4.3, "CCSD(T) on a cluster": 2.6, "HSE06-D3(BJ)": 3.8, "rev-vdW-DF2": 4.4, "RPBE": 3.3, "ωB97M-V": 2.6}, "spread_in_decades": 1.8}, {"celsius": 400, "log10_per_second": {"r²SCAN+rVV10": 5.5, "CCSD(T) on a cluster": 4.0, "HSE06-D3(BJ)": 5.1, "rev-vdW-DF2": 5.6, "RPBE": 4.6, "ωB97M-V": 4.1}, "spread_in_decades": 1.6}]}, {"of": "Backwards from the path's end over the saddle. The molecule can desorb instead, so this doesn't rank gases by how readily they react.", "rates": [{"celsius": 100, "log10_per_second": {"r²SCAN+rVV10": -8.2, "CCSD(T) on a cluster": -10.6, "HSE06-D3(BJ)": -8.2, "rev-vdW-DF2": -7.6, "RPBE": null, "ωB97M-V": -10.1}, "spread_in_decades": 3.0}, {"celsius": 200, "log10_per_second": {"r²SCAN+rVV10": -4.0, "CCSD(T) on a cluster": -5.9, "HSE06-D3(BJ)": -4.0, "rev-vdW-DF2": -3.5, "RPBE": null, "ωB97M-V": -5.5}, "spread_in_decades": 2.4}, {"celsius": 300, "log10_per_second": {"r²SCAN+rVV10": -1.2, "CCSD(T) on a cluster": -2.8, "HSE06-D3(BJ)": -1.2, "rev-vdW-DF2": -0.8, "RPBE": null, "ωB97M-V": -2.5}, "spread_in_decades": 2.0}, {"celsius": 400, "log10_per_second": {"r²SCAN+rVV10": 0.7, "CCSD(T) on a cluster": -0.6, "HSE06-D3(BJ)": 0.7, "rev-vdW-DF2": null, "RPBE": null, "ωB97M-V": -0.4}}]}]}, "notes": ["A separate search over sites and conformers found no product of this equation alone that lies more than 0.05 eV below this path's."], "states": {"about": "All of these are r²SCAN+rVV10's, unless a key names another method. An atom's number is its place in the cell, and a bonded neighbour is any atom within about 1.3 times the sum of the covalent radii, which at a saddle can be a mere contact. Energies count from the surface before the step, with any arriving gas far away. An imaginary wavenumber is from DFT's curvature along a direction that the optimiser's model gave, so its size is a lower limit. Stiff vibrations are the harmonic ones above 1300 cm⁻¹, of the atoms around the reacting bonds alone. A slab's gap and edges are those of the whole thin slab at its k-points, surface states and underside included, so they aren't the material's own. Where a molecule has no bound empty level, its LUMO is a state of its box. The dipole is the whole cell's, and is positive where its positive end is on top.", "in_order": [{"state": "the surface before the step", "is": "a minimum", "energy_eV": 0.0, "lengths_Å": {"H97–C110": 3.37, "O96–H97": 0.97, "Ga101–C110": 1.96}, "bonded_neighbours_Å": {"O96": "H97 0.97, Si72 1.64, Ga101 2.11", "H97": "O96 0.97", "Ga101": "O98 1.87, O96 2.11, C110 1.96, C103 1.97", "C110": "H114 1.09, H115 1.09, C109 1.53, Ga101 1.96"}, "bader_charges_e": {"O96": -1.46, "H97": 0.65, "Ga101": 1.51, "C110": -0.34}, "gap_eV": {"r²SCAN+rVV10": 4.06, "HSE06-D3(BJ)": 4.84}, "band_edges_from_the_vacuum_eV": {"r²SCAN+rVV10": {"highest_filled": -5.92, "lowest_empty": -1.86}, "HSE06-D3(BJ)": {"highest_filled": -6.5, "lowest_empty": -1.65}}, "dipole_e_Å": -0.41}, {"state": "the path's start", "is": "a minimum", "energy_eV": 0.02, "lengths_Å": {"H97–C110": 3.2, "O96–H97": 0.97, "Ga101–C110": 1.96}}, {"state": "the saddle", "is": "a saddle", "energy_eV": 1.03, "lengths_Å": {"H97–C110": 1.47, "O96–H97": 1.2, "Ga101–C110": 2.13}, "angles_deg": {"O96–H97–C110": 161, "Ga101–C110–H97": 57}, "imaginary_wavenumber_per_cm": 1204, "bonded_neighbours_Å": {"O96": "H97 1.20, Si72 1.63, Ga101 2.04", "H97": "O96 1.20, Ga101 1.81", "Ga101": "O98 1.80, O96 2.04, H97 1.81, C103 1.94, C110 2.13", "C110": "H114 1.10, H115 1.10, C109 1.53, Ga101 2.13"}, "bader_charges_e": {"O96": -1.48, "H97": 0.48, "Ga101": 1.58, "C110": -0.45}, "gap_eV": {"r²SCAN+rVV10": 5.09, "HSE06-D3(BJ)": 5.9}, "dipole_e_Å": -0.15}, {"state": "the path's end", "is": "a minimum", "energy_eV": -0.57, "lengths_Å": {"H97–C110": 1.1, "O96–H97": 2.67, "Ga101–C110": 2.9}, "bonded_neighbours_Å": {"O96": "Si72 1.61, Ga101 1.80", "H97": "C110 1.10", "Ga101": "O98 1.79, O96 1.80, C103 1.93", "C110": "H114 1.09, H115 1.09, H97 1.10, C109 1.52"}, "bader_charges_e": {"O96": -1.51, "H97": -0.04, "Ga101": 1.65, "C110": 0.02}, "gap_eV": {"r²SCAN+rVV10": 5.82, "HSE06-D3(BJ)": 6.69}, "dipole_e_Å": -0.07}, {"state": "the surface after the step", "is": "a minimum", "stiff_vibrations_per_cm": [1442, 3046, 3107], "bonded_neighbours_Å": {"O96": "Si72 1.61, Ga101 1.80", "Ga101": "O98 1.79, O96 1.80, C103 1.93"}, "bader_charges_e": {"O96": -1.51, "Ga101": 1.64}, "gap_eV": {"r²SCAN+rVV10": 5.85, "HSE06-D3(BJ)": 6.71}, "band_edges_from_the_vacuum_eV": {"r²SCAN+rVV10": {"highest_filled": -7.57, "lowest_empty": -1.73}, "HSE06-D3(BJ)": {"highest_filled": -8.21, "lowest_empty": -1.5}}, "dipole_e_Å": -0.27}, {"state": "the leaving gas", "is": "a molecule of C₂H₆", "lengths_Å": {"H97–C110": 1.09}, "bonded_neighbours_Å": {"H97": "C110 1.09", "C110": "H115 1.09, H97 1.09, H114 1.09, C109 1.52"}, "bader_charges_e": {"H97": -0.02, "C110": 0.06}, "homo_lumo_gap_eV": {"r²SCAN+rVV10": 8.37, "HSE06-D3(BJ)": 8.77}}]}, "structures": {"about": "Positions in Å of the reacting groups and the atoms that hold them, with the vacuum along +z. The slab is periodic in its plane, so two bonded atoms may be printed a cell apart. The minima and saddles are r²SCAN+rVV10's.", "the path's start": "Si72 8.21 6.59 14.72; O96 8.23 5.28 15.72; H97 9.11 4.89 15.86; O98 7.46 2.72 16.21; Ga101 6.81 4.29 16.95; C103 5.09 4.94 16.27; C109 9.08 3.87 18.75; C110 7.68 4.49 18.69; H111 9.04 2.81 18.50; H112 9.76 4.35 18.04; H113 9.53 3.97 19.74; H114 7.73 5.56 18.94; H115 7.04 4.04 19.45", "the saddle": "Si72 8.25 6.58 14.72; O96 8.31 5.26 15.66; H97 8.18 5.32 16.85; O98 7.39 2.66 16.24; Ga101 6.71 4.31 16.51; C103 4.94 4.94 16.06; C109 9.04 4.23 18.67; C110 7.78 4.99 18.23; H111 8.98 3.19 18.38; H112 9.94 4.66 18.22; H113 9.18 4.27 19.75; H114 7.82 6.05 18.49; H115 6.92 4.63 18.80", "the path's end": "Si72 8.26 6.52 14.71; O96 8.34 5.20 15.62; H97 8.12 5.18 18.28; O98 7.31 2.68 16.22; Ga101 6.88 4.41 16.34; C103 5.17 5.18 16.80; C109 9.59 3.60 18.51; C110 8.29 4.28 18.88; H111 9.54 3.20 17.50; H112 10.43 4.30 18.56; H113 9.80 2.77 19.18; H114 8.28 4.63 19.92; H115 7.44 3.60 18.79"}, "run_times": ["search for the lowest product with the learned potential PET-MAD and D3(BJ), 2 runs (115 to 123 atoms): 705 to 782 s each on 16 vCPUs (AMD EPYC).", "first guesses at the step's saddles with the learned potential PET-MAD and D3(BJ), 2 runs (115 to 123 atoms): 602 to 984 s each on 16 vCPUs (AMD EPYC).", "relaxations with a learned potential, and not DFT, 2 runs (107 to 115 atoms): 21 to 67 s each on one shared H100.", "checks of the proposed structures with the learned potential PET-MAD and D3(BJ), 3 runs (115 to 123 atoms): 61 to 159 s each on 8 vCPUs (AMD EPYC, Intel Xeon).", "r²SCAN+rVV10 relaxation in our DFT code, with the learned potential PET-MAD choosing the steps, 11 runs (101 to 115 atoms): 30 to 158 s each on 16 vCPUs (AMD EPYC).", "r²SCAN+rVV10 single point in our DFT code, with a search for lower electronic states, 15 runs (101 to 115 atoms): 40 to 105 s each on 16 vCPUs (AMD EPYC, Intel Xeon).", "r²SCAN+rVV10 relaxation of a molecule in our DFT code, with the learned potential PET-MAD choosing the steps, 3 runs (8 to 22 atoms): 30 to 37 s each on 8 vCPUs (AMD EPYC).", "r²SCAN+rVV10 single point of a molecule in our DFT code, with a search for lower electronic states, 3 runs (8 to 22 atoms): 28 to 35 s each on 8 vCPUs (AMD EPYC).", "search for the step's paths with the learned potential PET-MAD and D3(BJ) (115 atoms): 3,716 s on 16 vCPUs (AMD EPYC).", "searches for saddles and their ends with a learned potential, and not DFT, 3 runs (115 atoms): 18 to 112 s each on one shared H100.", "turning groups about their bonds, with no energies: 2 s on 4 vCPUs (AMD EPYC).", "r²SCAN+rVV10 search for saddles and their ends in our DFT code, with the learned potential PET-MAD choosing the steps (115 atoms): 1,524 s on 16 vCPUs (AMD EPYC).", "rev-vdW-DF2 single point of a molecule in our DFT code, with a search for lower electronic states (8 atoms): 30 s on 8 vCPUs (Intel Xeon).", "RPBE single point of a molecule in our DFT code, with a search for lower electronic states (8 atoms): 12 s on 8 vCPUs (AMD EPYC).", "HSE06-D3(BJ) single point of a molecule in our DFT code, with a search for lower electronic states (8 atoms): 25 s on 8 vCPUs (AMD EPYC).", "ωB97M-V single point of a molecule in our DFT code, with a search for lower electronic states (8 atoms): 71 s on 8 vCPUs (AMD EPYC).", "rev-vdW-DF2 single point in our DFT code, with a search for lower electronic states (115 atoms): 59 s on 16 vCPUs (Intel Xeon).", "RPBE single point in our DFT code, with a search for lower electronic states (115 atoms): 44 s on 16 vCPUs (Intel Xeon).", "HSE06-D3(BJ) single point in our DFT code, with a search for lower electronic states (115 atoms): 21 s on one H200.", "ωB97M-V single point in our DFT code, with a search for lower electronic states (115 atoms): 27 s on one H200.", "rev-vdW-DF2 single points on 3 structures in our DFT code, with a search for lower electronic states (115 atoms): 151 s on 16 vCPUs (AMD EPYC).", "RPBE single points on 3 structures in our DFT code, with a search for lower electronic states (115 atoms): 110 s on 16 vCPUs (AMD EPYC).", "HSE06-D3(BJ) single points on 3 structures in our DFT code, with a search for lower electronic states (115 atoms): 57 s on one H200.", "ωB97M-V single points on 3 structures in our DFT code, with a search for lower electronic states (115 atoms): 72 s on one H200.", "r²SCAN+rVV10 force constants by finite differences in our DFT code, 4 runs (107 to 115 atoms): 480 to 1,086 s each on 16 vCPUs (AMD EPYC).", "r²SCAN+rVV10 force constants by finite differences in our DFT code (8 atoms): 175 s on 8 vCPUs (AMD EPYC).", "single points of a molecule or a capped cluster in HSE06-D3(BJ), ωB97M-V, r²SCAN+rVV10, in a triple-zeta basis, in our DFT code, 5 runs (8 to 20 atoms): 6 to 17 s each on 8 vCPUs (AMD EPYC).", "CCSD(T) of a molecule or a capped cluster in a triple-zeta basis, with MP2 in a quadruple-zeta one, in our DFT code, 4 runs (12 to 20 atoms): 18 to 90 s each on 16 vCPUs (AMD EPYC, Intel Xeon).", "CCSD(T) of a molecule or a capped cluster in a triple-zeta basis, with MP2 in a quadruple-zeta one, in our DFT code (8 atoms): 10 s on 8 vCPUs (AMD EPYC)."]}